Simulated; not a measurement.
{"film": "amorphous In₂O₃", "defect": "one added H", "series": "Added H atoms in amorphous In₂O₃, from site to site", "method": "Plane-wave PAW DFT in our DFT code, at the one k-point (¼, ¼, ¼) and at the film's own fixed lattice. r²SCAN found the structures, with the middle of a smooth cutoff at 330 eV in the searches and then at 540 eV. HSE06, DD-PBE0 and HISS are single points at those structures, at 510 eV. DD-PBE0 has 1/ε∞ = 0.243 of exact exchange, by the film's calculated ε∞, and HISS is a double range-separated hybrid. An even number of electrons was relaxed without spin, and then tested for a lower magnetic state in r²SCAN, but in the hybrids only at saddles with a narrow gap. \"HSE06, relaxed\" is no single point, but has each structure converged again in HSE06. At each charge DFT relaxed starting structures about the site, and for a full shell that stayed there a learned potential proposed more. The lowest form at the site was taken, which needn't be the lowest in the cell. Where hops were searched, it then settled, step by step, into any lower minimum that it reaches with its electrons kept, either over less than 0.2 eV or, if that minimum is no hop away, by a way no higher than its lowest hop. Values are for the settled form unless they say otherwise. H was searched throughout one sphere, of radius 3.5 Å about an O, so its forms lie at different places. At +1 it's a hydroxyl. At −1 it was searched as H⁻ on metal, and separately as a hydroxyl beside two electrons that metals trap within 4.2 Å of the H, and a level takes the lower of those in each method unless it says otherwise. That second search mostly began by drawing two metals together as the O between them made way. It had no learned potential, hops or settling, so how fast its form arises is unknown, and charge 0 wasn't started from it. A formation energy has the Fermi level at the conduction edge, counts O from ½O₂ and H from ½H₂ at rest, and has Kumagai and Oba's correction for a charge's images. A level (q/q′) is the Fermi level at which those charges tie. Levels are counted from the same method's conduction edge in the perfect cell, with its atoms at rest, so a negative one is in the gap and a positive one in the band. That edge is at Γ, from a 2×2×2 mesh. Electrons that spread over more than a quarter of the atoms are the band's, and give no value. Atoms' shares and charges, lengths and harmonic wavenumbers are r²SCAN's. A free energy adds the ideal gas and three modes for each atom that comes or goes, and no other change in the film's vibrations or edges. To see whether the glass itself had relaxed, each full shell's form was undone, with any missing O put back in the best of up to 25 holes. A form one hop away wasn't, and may include such a gain. It's the end of one of the lowest few hops, and others may end lower. In, Ga and Zn count as bonded to O within 2.65, 2.35 and 2.5 Å, and to H within 2.45, 2.2 and 2.25. A bond to O is broken or made if it passes that by 0.15 Å on both sides. Coordinates are in Å from the O, the vacant site, the H or the middle of two H.", "film's_making": "The film is modelled by 7 cubic, periodic and stoichiometric cells of 180 atoms, with no surface and no hydrogen of their own. A learned potential cooled each from a melt, at 30 K/ps from 1,900 to 700 K, at no pressure. Most compositions were cooled more slowly, but those like this one then tend to crystallise. 5 more of this film's cells were dropped for beginning to crystallise. r²SCAN relaxed the cells to zero pressure, though a cube keeps a shear stress of about 1 GPa, and aged them: it put a vacancy (neutral, and +2) or a proton at each O, or a hydride beside each metal atom, relaxed, undid that and relaxed again, and kept any form that was over 0.04 eV lower with no O–O or metal–metal bond. A wider search can still find lower ones. A sputtered or ALD film isn't made so, and its structure may differ.", "known_errors": "At 34 sites r²SCAN's search was repeated with twice the effort and another seed. Of their 60 forms, 49 kept their energy within 0.05 eV. Seven came out lower, by up to 0.4 eV (about 30% of r²SCAN's gap), and four higher, by up to 0.75. Forms in five compositions were relaxed again in cells eight times as large, in r²SCAN at the lower cutoff and with no new search. Some bare vacancies then gave their electrons to the band, and fell by 0.4 to 1.5 eV (30% of r²SCAN's gap or more), so the small cell can hold forms that a film wouldn't. They were all three neutral ones whose filled level lay within 0.3 eV of the conduction edge, three of 13 from there to 0.7, and seven of nine at +1 within 0.6, but none of 13 deeper forms. With electrons kept at the defect, 39 levels moved by 0.05 eV (root mean square; 4% of that gap), and 81 formation energies by 0.06, but 20 others, in which more than five atoms move over 0.5 Å, by 0.18 (15%). At the same structures, 16 r²SCAN levels differed in VASP by 0.04 eV, and 40 formation energies by 0.07 (root mean squares; 3 and 5% of the gap). From each method's conduction edge, 29 levels lay on average 0.57 eV higher in r²SCAN than in the RPA with G₀W₀'s edge, and 0.40 higher in HSE06 (19 and 14% of G₀W₀'s gap). DD-PBE0's and HISS's differed from the RPA's by 2 and 5% of it (root mean squares), though their gaps are 17% wider. Those tests were made before the hydroxyl was searched at −1. With about twice the starts its energy stayed within 0.05 eV at 17 of 24 sites, fell at six, by up to 0.3 eV (about 25% of r²SCAN's gap), and rose at one, by 0.4. A site then also starts from the whole cell's other minima, which lowered about one in eight, by a median of 0.3 eV and up to 1.2. Others may be missed by as much. In cells eight times as large, 20 forms with two electrons trapped beside one H were relaxed again too. Five of the nine whose filled level lay over r²SCAN's conduction edge or within 0.3 eV of it gave them to the band, but none of 11 deeper ones. With their electrons kept, their levels moved by 0.05 eV (root mean square; 3% of r²SCAN's gap). With the hydroxyl, 13 r²SCAN levels differed in VASP by 0.02 eV (2% of the gap), and 11 lay on average 0.57 eV over the RPA's, HSE06's 0.36 over, DD-PBE0's 0.04 under and HISS's 0.06 over (19, 12, 1 and 2% of G₀W₀'s gap). The correction for images puts its whole charge at the H, which by a model of two point charges lowers its level by about 0.02 eV.", "lab_check": "We found no measured thermodynamic level or formation energy of this defect in an amorphous film, so those and their trends with composition are unchecked. r²SCAN and HSE06 make H a shallow donor in crystalline ZnO, In₂O₃ and β-Ga₂O₃, as H or muonium is observed to be, while DD-PBE0 and HISS put its (+1/−1) level 0.3 eV under β-Ga₂O₃'s conduction edge. In dense amorphous InGaZnO₄ each method makes the lowest H⁺ stabler than the lowest H⁻ up to the conduction edge, in all eight cells, and in HSE06 no neutral atom was stable at any of 58 sites, as measured carriers and muons imply. A hydroxyl beside two trapped electrons, which was searched after that check, is stabler than the cell's lowest H⁺ at the edge in one of them in DD-PBE0 and HISS, and in none in r²SCAN or HSE06. With no bar set, H⁻'s filled level there (at the 50 or so sites where it stood out from the valence band) was on average 27% shallower in HSE06 than a measured state that grows with H but may be OH's, and 3 to 6% deeper in HISS and DD-PBE0. Five of hydrogen's harmonic wavenumbers in crystalline ZnO and In₂O₃ were 5.3% from measured ones in r²SCAN (root mean square, with the stretches' anharmonicity taken out), which just misses our bar of 5%. HSE06's gap of amorphous InGaZnO₄ is 21% under measured ones, and DD-PBE0's and HISS's are 8 to 9% over.", "cell": {"atoms": "In72 O108", "side_Å": 13.44, "film's_density_g/cm³": 6.77}, "site": "cell 4, site 116, an O that was chosen at random, apart from its cell's others", "cell's_gap_eV": {"r²SCAN": 0.99, "HSE06": 1.93, "DD-PBE0": 2.55, "HISS": 2.83, "HSE06, relaxed": 2.04}, "calculated_static_permittivity_in_the_correction": 15.9, "charges": [{"charge": "+1", "starting_structures": "62, of which 19 went to another place or bonding", "hydrogen_is": "a hydroxyl", "hydrogen": [{"nearest_O_Å": 0.967, "next_O_Å": 2.33, "between_those_O_Å": 3.22, "nearest_O's_metals": "In at 2.16 Å (5 O), In at 2.33 Å (5 O), In at 2.34 Å (6 O)", "Bader_charge_e": 0.58}], "from_the_chosen_site_Å": 3.5, "film's_change": {"furthest_move": "O by 0.19 Å"}, "atoms_within_3.5_Å_xyz": "H 0.00 0.00 0.00; O -0.70 -0.49 -0.46; O 1.47 1.79 0.25; O 2.07 -1.40 -0.40; O 0.85 -0.31 2.50; In 0.52 -2.01 -1.75; In 2.41 0.16 1.26; In -1.87 -1.88 0.70; O -1.77 1.46 1.50; In -2.52 0.87 -0.97; In -0.27 2.78 0.77; O -1.33 2.51 -1.05; O -0.40 -0.75 -3.20; In -0.77 0.68 3.21; O -0.54 -3.34 -0.37", "H's_wavenumbers_cm⁻¹": [3717, 772, 605], "formation_energy_eV": {"r²SCAN": -1.81, "HSE06": -1.72, "DD-PBE0": -1.44, "HISS": -1.46, "HSE06, relaxed": -1.67}, "of_which_the_images'_correction_in_r²SCAN_eV": 0.09, "to_add_for_a_free_energy_eV": {"for its H, against 0.05 bar of H₂": {"100 °C": 0.43, "250 °C": 0.55}}}, {"charge": "0", "searched_without": "any start from the hydroxyl beside trapped electrons, which with one electron may be a form too, and the lowest", "starting_structures": "2, of which 2 gave electrons to the conduction band", "no_form": "r²SCAN found none here, and the hybrids weren't tried."}, {"charge": "−1", "searched_as": "H⁻ on metal", "starting_structures": "45, of which 22 gave electrons to the conduction band and 2 went to another place or bonding", "hydrogen_is": "H on metal", "hydrogen": [{"nearest_O_Å": 2.434, "its_metals": "In at 1.82 Å (4 O), In at 1.86 Å (5 O)", "Bader_charge_e": -0.43}], "from_the_chosen_site_Å": 2.76, "film's_change": {"furthest_move": "O by 1.31 Å", "move_over_0.5_Å": "4 O and 1 In", "bonds_broken": "4 In–O", "bonds_made": "4 In–O"}, "atoms_within_3.5_Å_xyz": "H 0.00 0.00 0.00; In 1.48 -0.06 1.06; In -1.07 0.75 -1.32; O -2.43 0.07 0.13; O 2.14 -1.41 -0.40; O 1.99 1.80 -0.04; O 0.46 -0.68 2.69; O 0.59 0.62 -2.68; O -1.80 -1.27 -1.95; O -0.39 2.84 -0.74; In -2.44 -2.01 -0.02; O -0.69 2.12 2.31; In 2.58 -0.11 -2.11; O -0.72 -3.26 -0.18; In 0.82 3.10 1.25", "H's_wavenumbers_cm⁻¹": [1826, 730, 527], "highest_filled_Kohn–Sham_level_with_over_8%_on_H,_where_near_or_over_the_valence_edge_eV": {"r²SCAN": -0.77, "HSE06": -1.55, "DD-PBE0": -2.17, "HISS": -2.34, "HSE06, relaxed": -1.6}, "formation_energy_eV": {"r²SCAN": 1.87, "HSE06": 1.65, "DD-PBE0": 1.38, "HISS": 1.1, "HSE06, relaxed": 1.63}, "of_which_the_images'_correction_in_r²SCAN_eV": 0.04, "a_lower_form_one_hop_away": {"hop": "H moves among the metals", "barrier_in_r²SCAN_eV": 0.67, "formation_energy_eV": {"r²SCAN": 1.66, "HSE06": 1.47, "DD-PBE0": 1.19, "HISS": 1.0, "HSE06, relaxed": 1.43}}, "to_add_for_a_free_energy_eV": {"for its H, against 0.05 bar of H₂": {"100 °C": 0.3}}}, {"charge": "−1", "searched_as": "a hydroxyl beside two trapped electrons", "starting_structures": "93, of which 78 gave electrons to the conduction band and 7 trapped their charge elsewhere in the film", "hydrogen_is": "a hydroxyl", "hydrogen": [{"nearest_O_Å": 0.967, "next_O_Å": 2.22, "between_those_O_Å": 2.72, "nearest_O's_metals": "In at 2.15 Å (5 O), In at 2.22 Å (5 O), In at 2.44 Å (6 O)", "Bader_charge_e": 0.56}], "trapped_electrons": {"of_the_highest_filled_level": "In with 5 O has 17% (and gains 0.48 e), In with 5 O has 13% (and gains 0.39 e)", "closest_of_those_metals": "In–In at 2.94 Å, against 3.15 in the perfect film"}, "from_the_chosen_site_Å": 2.34, "film's_change": {"furthest_move": "O by 3.42 Å", "move_over_0.5_Å": "4 O", "bonds_broken": "6 In–O", "bonds_made": "5 In–O"}, "atoms_within_3.5_Å_xyz": "H 0.00 0.00 0.00; O -0.45 0.44 0.73; O 2.09 -0.49 0.53; O 0.33 1.56 -1.72; In -1.56 1.84 -0.58; In 1.26 0.81 1.98; O 0.74 -1.46 -1.88; O -2.22 -0.22 -1.19; In 1.11 -2.37 -0.03; O -0.93 -2.38 0.67; In -2.49 -0.90 0.88; In 2.43 0.83 -1.17; In -1.29 -1.62 -2.40; O 1.72 2.63 0.91; O -2.95 1.14 0.90", "H's_wavenumbers_cm⁻¹": [3700, 914, 772], "trapped_electrons'_Kohn–Sham_level_eV": {"r²SCAN": 0.3, "HSE06": 0.01, "DD-PBE0": -0.54, "HISS": -0.23, "HSE06, relaxed": -0.36}, "formation_energy_eV": {"r²SCAN": 2.12, "HSE06": 1.91, "DD-PBE0": 1.67, "HISS": 1.7, "HSE06, relaxed": 1.82}, "of_which_the_images'_correction_in_r²SCAN_eV": 0.05, "to_add_for_a_free_energy_eV": {"for its H, against 0.05 bar of H₂": {"100 °C": 0.45}}, "relaxed_at_+1,_in_r²SCAN_at_the_lower_cutoff": {"over_the_form_given_at_+1_eV": 0.7, "film's_furthest_atom_from_its_first_place_Å": 0.52}}], "level_(+1/−1)_from_the_conduction_edge_eV": {"r²SCAN": 1.84, "HSE06": 1.69, "DD-PBE0": 1.41, "HISS": 1.28, "HSE06, relaxed": 1.65}, "that_level_with_each_form_at_−1_eV": {"searched as H⁻ on metal": {"r²SCAN": 1.84, "HSE06": 1.69, "DD-PBE0": 1.41, "HISS": 1.28, "HSE06, relaxed": 1.65}, "searched as a hydroxyl beside two trapped electrons": {"r²SCAN": 1.96, "HSE06": 1.82, "DD-PBE0": 1.55, "HISS": 1.58, "HSE06, relaxed": 1.75}}, "that_level_with_the_lower_forms_one_hop_away_eV": {"r²SCAN": 1.73, "HSE06": 1.59, "DD-PBE0": 1.32, "HISS": 1.23, "HSE06, relaxed": 1.55}, "stable_charge_at_the_conduction_edge,_before_any_hop": {"r²SCAN": "+1", "HSE06": "+1", "DD-PBE0": "+1", "HISS": "+1", "HSE06, relaxed": "+1"}, "those_methods_agree_on_it": true, "notes": ["In the first form at −1, the film doesn't go back once the defect is undone, but in r²SCAN stays 0.26 eV over where it began.", "In the second form at −1, in r²SCAN, HSE06 and HISS, the highest filled level lies over the conduction edge or within 0.3 eV of it, so in a larger cell the band may take its electrons.", "In the second form at −1, a start whose charge was trapped further off, and so doesn't count as this defect's, lay 0.5 eV lower in the search.", "In the second form at −1, the film doesn't go back once the defect is undone, but in r²SCAN stays 0.25 eV over where it began."], "note_on_the_runs": "A run of rough relaxations has up to four, with the time of all and the steps of the longest.", "run_times": ["rough r²SCAN relaxations of a search, in our DFT code, 32 runs (180 to 181 atoms): 85 to 662 s each on 8 vCPUs (AMD EPYC, Intel Xeon).", "relaxations with a learned potential, and not DFT, 2 runs (181 atoms): 7 to 8 s each on one shared H100.", "r²SCAN relaxation and single point, in our DFT code, 5 runs (180 to 181 atoms): 288 to 735 s each on 8 vCPUs (AMD EPYC, Intel Xeon).", "single points in HSE06, DD-PBE0, HISS, with the search for lower states, in our DFT code, 3 runs (180 to 181 atoms): 40 to 54 s each on one H200.", "HSE06 relaxation and single point, in our DFT code, 3 runs (180 to 181 atoms): 24 to 36 s each on one H200.", "r²SCAN force constants by finite differences, in our DFT code, 3 runs (181 atoms): 393 to 679 s each on 8 vCPUs (AMD EPYC).", "the molecule H₂ in each method, in our DFT code (2 atoms): 69 s on one H200.", "rough r²SCAN relaxations of a search, in our DFT code, 26 runs (180 to 181 atoms): 290 to 3,462 s each on 4 vCPUs (AMD EPYC, Intel Xeon).", "single points in HSE06, DD-PBE0, HISS, with the search for lower states, in our DFT code (181 atoms): 45 s on one H100.", "HSE06 relaxation and single point, in our DFT code (181 atoms): 27 s on one H100.", "rough r²SCAN relaxations of a search, in our DFT code (180 atoms): 16 s on one H200.", "r²SCAN relaxation and single point, in our DFT code (180 atoms): 17 s on one H200.", "single points in r²SCAN, HSE06, DD-PBE0, HISS, with the search for lower states, in our DFT code (180 atoms): 139 s on one H200.", "single points in HSE06, with the search for lower states, in our DFT code (180 atoms): 42 s on one H200."]}